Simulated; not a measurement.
{"formula": "Cs2KCu2Br6", "space_group": "C2/m", "property": "relaxed structure and formation energy", "method": {"name": "r²SCAN+rVV10", "program": "dft"}, "notes": ["The hull is built from a list of measured and predicted phases of these elements, in the same method. Most of those were relaxed by a learned potential and then loosely by DFT, which in a few left the potential's cell as it was.", "In our tests the cohesive energies of 22 transition metals missed by 0.4 eV per atom on average, and a compound carries its elements' errors in proportion.", "The states at the Fermi level are averaged over about 0.1 eV.", "A label such as Br1 counts that element's sites, in the structure's order.", "The formation energy is relative to bcc Cs, bcc K, fcc Cu and solid Br₂.", "Our list of phases has no other structure of this formula, so none was compared.", "r²SCAN binds monovalent Cu in halides too weakly against divalent Cu and the metal, by 0.3 to 0.5 eV for each Cu atom in our tests against measurement. So it makes the real CuCl, CuBr and CuI unstable, and halides with less Cu too stable.", "Without a U, r²SCAN+rVV10 can turn an insulating oxide or halide with moments into a metal.", "r²SCAN+rVV10 can give a metal moments that are too large, or that the real one lacks, and can choose the wrong order."], "caution": "Some of these results are doubtful; see the notes after them.", "values": {"formation_energy_eV_per_atom": -1.26, "energy_above_hull_meV_per_atom": 51, "cohesive_energy_eV_per_atom": 3.05, "band_gap_eV": 0.0, "states_at_fermi_level_per_eV_per_atom": 0.43, "unenhanced_sommerfeld_coefficient_mJ_per_K2_per_mol_of_atoms": 1.02, "density_g_per_cm3": 3.86, "volume_Å3_per_atom": 35.67, "magnetic_order": "ferromagnetic", "kind_of_order_is_decided_in_this_method": false, "net_moment_μB_per_formula_unit": 1.0, "dimensions_of_bonding": 3, "is_polar": false, "nearest_neighbours_Å": {"Cu–Br": 2.32, "K–Br": 3.17, "Cs–Br": 3.6}, "neighbours": {"Cs": "9 Br at 3.60 to 4.09 Å", "K": "6 Br (2 at 3.17 and 4 at 3.18 Å) [KBr₆ octahedron, angles 73 to 107°]", "Cu": "3 Br at 2.32 Å and 1 Cu at 2.90 Å [CuBr₃, with angles of 108 and 124°]", "Br1": "1 Cu at 2.32 Å, 1 K at 3.17 Å and 3 Cs (1 at 3.69 and 2 at 3.85 Å)", "Br2": "1 Cu at 2.32 Å, 1 K at 3.18 Å and 3 Cs (1 at 3.60, 1 at 3.76 and 1 at 4.09 Å)"}, "lowest_mixture_of_other_formulas": [{"formula": "CsCuBr3", "space_group": "I4/mmm", "share_of_atoms": 0.303, "formation_energy_eV_per_atom": -1.117, "structure_is_by_analogy": true}, {"formula": "Cs3Cu2Br5", "space_group": "Pnma", "share_of_atoms": 0.303, "formation_energy_eV_per_atom": -1.389, "structure_is_from": "the Materials Project"}, {"formula": "CsCu2Br4", "space_group": "I4/m", "share_of_atoms": 0.212, "formation_energy_eV_per_atom": -0.904, "structure_is_from": "Alexandria"}, {"formula": "KBr", "space_group": "Fm-3m", "share_of_atoms": 0.182, "formation_energy_eV_per_atom": -1.979, "structure_is_from": "the Materials Project"}], "energy_above_that_mixture_meV_per_atom": 51}, "structure": {"cell": {"a": 13.695, "b": 7.536, "c": 8.594, "beta": 117.77}, "sites": [["Cs", "4i", 0.2204, 0, 0.722], ["K", "2a", 0, 0, 0], ["Cu", "4i", 0.4527, 0, 0.31], ["Br", "4i", 0.2612, 0, 0.1776], ["Br", "8j", 0.0577, 0.2511, 0.3285]], "relaxed_in": "r²SCAN+rVV10", "before_relaxation": {"source": "a calculated one from the Alexandria database", "space_group": "C2/m", "cell": {"a": 13.899, "b": 7.607, "c": 9.449, "beta": 116.7}, "sites": [["Cs", "4i", 0.2025, 0, 0.6985], ["K", "2a", 0, 0, 0], ["Cu", "4i", 0.4514, 0, 0.2514], ["Br", "4i", 0.2643, 0, 0.1287], ["Br", "8j", 0.0615, 0.2493, 0.3145]]}}, "notes_on_the_results": {"notes": ["DFT reaches this structure both by itself and after a learned potential has taken the relaxation's first steps. No distortion of lower symmetry was looked for, except any that an order of spins or orbitals brings, so the crystal may be unstable against one.", "The crystal's relaxation moved far from the starting structure.", "The magnetic order is undecided, since the lowest states are too close to rank with confidence.", "Its Fermi level lies about 0.3 eV below a gap of about 2.9 eV, with 1 hole between them for every 11 atoms."], "on_the_method": {"known_error": "On compounds with a large volume per atom in our tests, it missed measured formation enthalpies by 0.06 eV per atom and volumes by 1.7% on average. Its competing phases and elements may have used any of our builds. Put on one zero, their energies agreed within 0.13 meV per atom in nine of ten, but about one magnetic run in fifty ended in another state."}}, "run_times": {"relaxation_and_ground_state": ["The learned potential PET-MAD, first guess at the structure, which DFT may not use (11 atoms): 12 s on 4 vCPUs (AMD EPYC).", "r²SCAN+rVV10 single point, 3 runs (11 atoms): from 12 s (72 k-points, light settings) to 22 s (3×3×3 k-mesh, spin-polarised) on 4 vCPUs (Intel Xeon), summing to 54 s.", "r²SCAN+rVV10 single point, 25 runs (spin-polarised, light settings): from 4 s (11 atoms, 72 k-points) to 35 s (22 atoms, 50 k-points) on 16 vCPUs, summing to 6.1 min.", "r²SCAN+rVV10 relaxation, 7 runs (spin-polarised): from 6 s (11 atoms, 48 k-points, 2 steps) to 80 s (22 atoms, 120 k-points, 2 steps) on 16 vCPUs, summing to 5.3 min.", "r²SCAN+rVV10 single point with band energies, 2 runs (11 atoms, 240 k-points, spin-polarised): 37 s (bands at 21 k-points) and 58 s (bands at 185 k-points) on 16 vCPUs (Intel Xeon).", "Together these used 3.5 vCPU-hours."]}}